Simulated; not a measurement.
{"formula": "InI", "space_group": "Cmcm", "property": "relaxed structure and ground state", "method": {"name": "MS2", "program": "VASP 6.6.1", "in_general": "The crystal is relaxed with density functional theory in VASP, a plane-wave PAW code, using MS2, a meta-GGA functional, with spin. DFT starts from a learned potential's guess (PET-MAD or PET-OMat) where that lies near the starting structure, and from the starting structure too where the guess goes far. A few collinear magnetic orders are tried wherever a moment survives, and the relaxation keeps the starting symmetry unless such an order lowers it. All this is at 0 K, for perfectly ordered crystals, without zero-point energy, spin–orbit coupling, a Hubbard U or long-range dispersion forces. VASP gives the energies, forces and stresses, and our own optimiser moves the atoms and the cell, with the stress corrected for the finite cutoff. In our tests, runs on one structure settled in states up to 0.17 eV per atom apart, and volumes were up to 8% too small.", "caveats": ["Spin–orbit coupling, which is left out, may narrow this gap. In our tests on 207 iodides, pooled over methods from PBE and r²SCAN to hybrids and G₀W₀, it took 0.2 eV off the gap in the median, and up to 0.5."]}, "values": {"volume_Å3_per_atom": 35.7, "density_g_per_cm3": 5.62, "formation_energy_eV_per_atom": -0.374, "band_gap_eV": 1.0, "least_direct_gap_eV": 1.15, "magnetic_order": "none"}, "structure": {"cell": {"a": 4.826, "b": 12.556, "c": 4.712}, "sites": [["In", "4c", 0, 0.0968, 0.25], ["I", "4c", 0, 0.3539, 0.25]], "relaxed_in": "MS2", "starting_structure": "a measured one from the Crystallography Open Database", "before_relaxation": {"space_group": "Cmcm", "cell": {"a": 4.763, "b": 12.781, "c": 4.909}, "sites": [["In", "4c", 0, 0.1014, 0.25], ["I", "4c", 0, 0.3557, 0.25]]}}, "measured": ["Measured at an unlisted temperature: a = 4.763 Å, b = 12.781 Å and c = 4.909 Å (Meyer and Staffel, Zeitschrift für anorganische und allgemeine Chemie 574, 114, 1989; COD 1541230). The relaxed volume is 4.5% smaller. In the measured cell, the relaxed fractional coordinates put every atom within 0.06 Å of its measured place."], "notes_on_the_results": {"notes": ["Relaxed InI: space group Cmcm, 4 atoms in the primitive cell, 35.70 Å³ per atom, 5.62 g/cm³", "Neighbours: In has 5 I (1 at 3.23 and 4 at 3.43 Å) and 2 In at 3.39 Å [2 more I at 3.89 Å]. I has 5 In (1 at 3.23 and 4 at 3.43 Å).", "Formation energy: −0.374 eV per atom, from tetragonal In (space group I4/mmm) and solid I₂ (space group Cmce).", "Magnetism: no moments survive from a start with parallel spins.", "Band gap (MS2): 1.00 eV, indirect, from a point near k = (0.41, 1, 0) to a point near k = (0, 1, 0.31). The least direct gap is 1.15 eV, at a point near k = (0, 1, 0.3). Spin–orbit coupling, which is left out, may narrow this gap. In our tests on 207 iodides, pooled over methods from PBE and r²SCAN to hybrids and G₀W₀, it took 0.2 eV off the gap in the median, and up to 0.5. Here k is in the reciprocal axes of the conventional cell."]}, "run_times": {"this_calculation": ["VASP, MS2 single point (4 atoms, 36 k-points, spin-polarised, light settings): 70 s on 4 vCPUs (AMD EPYC).", "The learned potential PET-OMat, finite-difference Hessian to precondition DFT's relaxation, 2 runs (4 atoms): 8 to 16 s each on 4 vCPUs.", "VASP, MS2 relaxation (4 atoms, 36 k-points, 4 steps): 4.3 min on 4 vCPUs (AMD EPYC).", "VASP, MS2 relaxation (4 atoms, 144 k-points, 4 steps): 3.4 min on 16 vCPUs (AMD EPYC).", "VASP, MS2 single point with band energies (4 atoms, 75 k-points, bands at 127 k-points): 8.6 min on 4 vCPUs (Intel Xeon).", "Together these used 1.9 vCPU-hours."]}}